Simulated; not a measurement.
{"formula": "CaZrIr4", "space_group": "F-43m", "property": "electric field gradients and quadrupole couplings", "method": {"name": "r²SCAN", "program": "dft", "known_error": "These runs use's own PAW data, which differ from the ground state's."}, "notes": ["The gradients are for atoms at rest. Vzz is the tensor's principal value of largest size. A coupling is the size of eQVzz/h, for the isotope's tabulated quadrupole moment Q (Stone, IAEA, INDC(NDS)-0833, 2021).", "Spin–orbit coupling is left out, which can move the gradients at and beside Ir. In our tests it moved some heavy elements' by next to nothing, and Bi's in Bi₂Se₃ by over half."], "structure": {"cell": {"a": 7.441}, "sites": [["Ca", "4a", 0, 0, 0], ["Zr", "4c", 0.25, 0.25, 0.25], ["Ir", "16e", 0.6251, 0.6251, 0.6251]], "relaxed_in": "r²SCAN", "starting_structure": "a calculated one from the Alexandria database"}, "values": {"sites": {"Ca": {"Vzz_1e21_V_per_m2": 0.0}, "Zr": {"Vzz_1e21_V_per_m2": 0.0}, "Ir": {"Vzz_1e21_V_per_m2": -21.4, "asymmetry": 0.0, "Vzz_axis": "along ⟨111⟩", "isotope": "191Ir", "quadrupole_coupling_size_MHz": 423, "highest_NQR_line_MHz": 211}}}, "ground_state": {"method": "r²SCAN", "program": "dft", "energy_above_hull_meV_per_atom": 66, "magnetic_order": "none"}, "notes_on_the_results": {"notes": ["Among the atoms of Ir, Vzz lies along 4 different directions.", "By Löwdin's projections in the DFT code, Ir's d orbitals hold 7.98 electrons, and dxy + dx²−y² − (dxz + dyz)/2 − dz² is +0.26, with z along the axis of Vzz. These counts move charge from anions to cations, so they compare only between sites with like neighbours, and to about 0.03 electron. A positive imbalance makes Vzz more positive, but uneven p orbitals, which aren't counted, often outweigh it.", "The gradient at Ir is less sure than the known error says."]}, "run_times": {"this_property": ["r²SCAN single point with electric field gradients (6 atoms, 16×16×16 k-mesh): 34 s on 4 vCPUs (Intel Xeon).", "r²SCAN single point with electric field gradients on a coarser k-mesh as a check (6 atoms, 12×12×12 k-mesh): 12 s on 4 vCPUs (Intel Xeon).", "r²SCAN single point (6 atoms, 1,024 k-points): 10 s on 4 vCPUs (AMD EPYC).", "Together these used 3.7 vCPU-minutes."]}}